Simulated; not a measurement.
{"formula": "TiNb2Pd8", "space_group": "C2/m", "property": "electric field gradients and quadrupole couplings", "method": {"name": "r²SCAN", "program": "our DFT code", "known_error": "In our tests on 74 crystals, 83 quadrupole couplings of various elements lay typically 10% from the measured ones, and within 25% four times in five, though small ones can be far off."}, "notes": ["The gradients are for atoms at rest. Vzz is the tensor's principal value of largest size. A coupling is the size of eQVzz/h, for the isotope's tabulated quadrupole moment Q (Stone, IAEA, INDC(NDS)-0833, 2021). A site's number counts its element's sites in the structure's order."], "caution": "Some of these results are doubtful; see the notes after them.", "values": {"sites": {"Ti": {"Vzz_1e21_V_per_m2": -1.76, "asymmetry": 0.64, "isotope": "49Ti", "quadrupole_coupling_size_MHz": 10.5, "highest_NQR_line_MHz": 2.15}, "Nb": {"Vzz_1e21_V_per_m2": 1.72, "asymmetry": 0.21, "Vzz_axis": "at 50° to its shortest bond (to Pd)", "isotope": "93Nb", "quadrupole_coupling_size_MHz": 13.3, "highest_NQR_line_MHz": 2.21}, "Pd1": {"Vzz_1e21_V_per_m2": -2.32, "asymmetry": 0.36, "isotope": "105Pd", "quadrupole_coupling_size_MHz": 37.1, "highest_NQR_line_MHz": 10.9}, "Pd2": {"Vzz_1e21_V_per_m2": 2.58, "asymmetry": 0.43, "isotope": "105Pd", "quadrupole_coupling_size_MHz": 41.2, "highest_NQR_line_MHz": 11.9}, "Pd3": {"Vzz_1e21_V_per_m2": -8.84, "asymmetry": 0.42, "isotope": "105Pd", "quadrupole_coupling_size_MHz": 141, "highest_NQR_line_MHz": 41.0}, "Pd4": {"Vzz_1e21_V_per_m2": 4.17, "asymmetry": 0.86, "isotope": "105Pd", "quadrupole_coupling_size_MHz": 66.6, "highest_NQR_line_MHz": 18.0}}}, "structure": {"cell": {"a": 14.065, "b": 3.962, "c": 6.41, "beta": 108.42}, "sites": [["Ti", "2a", 0, 0, 0], ["Nb", "4i", 0.2809, 0, 0.3436], ["Pd", "4i", 0.0992, 0, 0.4467], ["Pd", "4i", 0.179, 0, 0.9109], ["Pd", "4i", 0.3583, 0, 0.8109], ["Pd", "4i", 0.4587, 0, 0.266]], "relaxed_in": "r²SCAN", "starting_structure": "a calculated one from the Alexandria database"}, "ground_state": {"method": "r²SCAN", "program": "our DFT code", "energy_above_hull_meV_per_atom": 83, "magnetic_order": "none"}, "notes_on_the_results": {"notes": ["By Löwdin's projections, Nb's d orbitals hold 4.12 electrons, and dxy + dx²−y² − (dxz + dyz)/2 − dz² is +0.14, with z along the axis of Vzz. These counts move charge from anions to cations, so they compare only between sites with like neighbours, and to about 0.03 electron. A positive imbalance makes Vzz more positive, but uneven p orbitals, which aren't counted, often outweigh it.", "The gradient at Pd1, Pd2, Pd3 and Pd4 is what is left of large parts that cancel. In our repeats of gradients over 0.3 × 10²¹ V/m² that passed our other checks, our DFT code's and VASP's sizes differed by over a quarter at 3 of 36 sites of Pd and 12 of 55 of Pt.", "At Ti, Pd1, Pd2, Pd3 and Pd4, a coarser mesh of k-points may change the gradient by up to a quarter, or by 0.04 × 10²¹ V/m² where it is small.", "Where the asymmetry is near 1, Vzz's sign and axis say little."]}, "run_times": {"this_property": ["Our DFT code, r²SCAN single point with electric field gradients, 2 runs (11 atoms): 28 s (600 k-points) and 41 s (1,250 k-points) on 16 vCPUs (Intel Xeon).", "Our DFT code, r²SCAN single point (11 atoms, 600 k-points): 21 s on 16 vCPUs (Intel Xeon).", "Together these used 24 vCPU-minutes."]}}